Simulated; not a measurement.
{"formula": "Tm6Ni2Sn", "space_group": "Immm", "property": "electric field gradients and quadrupole couplings", "method": {"name": "r²SCAN", "program": "our DFT code", "known_error": "In our tests on 74 crystals, 83 quadrupole couplings of various elements lay typically 10% from the measured ones, and within 25% four times in five, though small ones can be far off."}, "notes": ["The gradients are for atoms at rest. Vzz is the tensor's principal value of largest size. A coupling is the size of eQVzz/h, for the isotope's tabulated quadrupole moment Q (Stone, IAEA, INDC(NDS)-0833, 2021). A site's number counts its element's sites in the structure's order.", "Spin–orbit coupling is left out, which can move the gradients at and beside Sn. In our tests it moved some heavy elements' by next to nothing, and Bi's in Bi₂Se₃ by over half.", "In our tests on five metals of lanthanides with 4f in the core, each relaxed in both codes, our DFT code's and VASP's gradients at atoms other than the lanthanide and Pt differed by up to a quarter, and small ones and their asymmetries by more.", "Any hyperfine field from the 4f moments of Tm is left out.", "The remaining notes are on the crystal's structure and ground state.", "Tm is calculated as trivalent, with its 4f electrons held in the core, so their moment and levels are left out. Its PAW file is pslibrary's, regenerated with an added f projector that was set by agreement with VASP.", "The ground state's values with spin–orbit coupling are our DFT code's without it, plus the changes that VASP finds in r²SCAN, since our DFT code can't add it with our PAW files that hold 4f electrons in the core."], "caution": "Some of these results are doubtful; see the notes after them.", "values": {"sites": {"Tm1": {"Vzz_1e21_V_per_m2": null}, "Tm2": {"Vzz_1e21_V_per_m2": null}, "Tm3": {"Vzz_1e21_V_per_m2": null}, "Ni1": {"Vzz_1e21_V_per_m2": 7.37, "asymmetry": 0.91, "Vzz_axis": "along c", "isotope": "61Ni", "quadrupole_coupling_size_MHz": 28.9, "highest_NQR_line_MHz": 16.3}, "Ni2": {"Vzz_1e21_V_per_m2": -6.12, "asymmetry": 0.92, "Vzz_axis": "along b", "isotope": "61Ni", "quadrupole_coupling_size_MHz": 24.0, "highest_NQR_line_MHz": 13.6}, "Sn1": {"Vzz_1e21_V_per_m2": 5.27, "asymmetry": 0.48}, "Sn2": {"Vzz_1e21_V_per_m2": 6.17, "asymmetry": 0.43}}}, "structure": {"cell": {"a": 9.157, "b": 9.498, "c": 9.933}, "sites": [["Tm", "8l", 0, 0.2925, 0.2301], ["Tm", "8m", 0.1916, 0, 0.1736], ["Tm", "8n", 0.2951, 0.3185, 0], ["Ni", "4g", 0, 0.1468, 0], ["Ni", "4i", 0, 0, 0.3738], ["Sn", "2b", 0, 0.5, 0.5], ["Sn", "2d", 0.5, 0, 0.5]], "relaxed_in": "r²SCAN", "starting_structure": "a calculated one from the Materials Project"}, "ground_state": {"method": "r²SCAN", "program": "our DFT code", "energy_above_hull_meV_per_atom": 29, "magnetic_order_without_4f_moments": "none"}, "notes_on_the_results": {"notes": ["In 10²¹ V/m², Vzz comes out as −9.23 (asymmetry 0.62) at Tm1, −1.69 (asymmetry 0.23) at Tm2 and −20.1 (asymmetry 0.53) at Tm3. That isn't given as a value, since the 4f electrons are frozen as a round shell, which leaves out their own gradient.", "By Löwdin's projections, Ni1's d orbitals hold 8.84 electrons, and dxy + dx²−y² − (dxz + dyz)/2 − dz² is +0.03, with z along the axis of Vzz; Ni2's d orbitals hold 8.85 electrons, and dxy + dx²−y² − (dxz + dyz)/2 − dz² is −0.01, with z along the axis of Vzz. These counts move charge from anions to cations, so they compare only between sites with like neighbours, and to about 0.03 electron. A positive imbalance makes Vzz more positive, but uneven p orbitals, which aren't counted, often outweigh it.", "The gradient at Ni1 and Ni2 is less sure than the known error says. In our repeats of gradients over 0.3 × 10²¹ V/m² that passed our other checks, our DFT code's and VASP's sizes differed by over a quarter at 17 of 48 sites of Ni and 12 of 44 of Ir, against 4% of all others.", "At Sn1 and Sn2, a coarser mesh of k-points may change the gradient by up to a quarter, or by 0.04 × 10²¹ V/m² where it is small.", "Where the asymmetry is near 1, Vzz's sign and axis say little."]}, "run_times": {"this_property": ["Our DFT code, r²SCAN single point with electric field gradients, 2 runs (18 atoms): 24 s (6×6×6 k-mesh) and 48 s (500 k-points) on 16 vCPUs (AMD EPYC).", "Our DFT code, r²SCAN single point (18 atoms, 6×6×6 k-mesh): 33 s on 16 vCPUs (AMD EPYC).", "Together these used 28 vCPU-minutes."]}}